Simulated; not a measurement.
{"formula": "PaGeSe3", "space_group": "Pmc2_1", "property": "relaxed structure and formation energy", "method": {"name": "r²SCAN+rVV10", "program": "dft", "known_error": "On compounds of Pa to Cm in our tests, with or without rVV10, it missed over 50 measured formation enthalpies by 0.07 to 0.08 eV per atom and 147 volumes by 2.2% on average. Its competing phases and elements may have used any of our builds. Put on one zero, their energies agreed within 0.13 meV per atom in nine of ten, but about one magnetic run in fifty ended in another state."}, "notes": ["A learned potential took the relaxation's first steps, and DFT finished it. No distortion of lower symmetry was looked for, except any that an order of spins or orbitals brings, so the crystal may be unstable against one.", "The values with spin–orbit coupling rest on a further run, with no atom moved and the spins started along c. All the others leave it out. With Pa to Cm we haven't tested the coupling's effect on the formation energy against measurement, and it can differ much between functionals and between programs.", "The hull is built from a list of measured and predicted phases of these elements, in the same method. Most of those were relaxed by a learned potential and then loosely by DFT, which in a few left the potential's cell as it was.", "In our tests the cohesive energies of Th to Cm missed by up to 1 eV per atom.", "A label such as Se1 counts that element's sites, in the structure's order.", "Our list of phases has no other structure of this formula, so none was compared.", "Few compounds of Pa have been made, so a missing competing phase is likelier than usual.", "A partly filled 5f shell has several states in r²SCAN, and a calculation can end in one that is up to 0.1 eV per atom above the lowest, with another gap and another ranking of the magnetic orders.", "The moments on protactinium are the spins alone, without the orbital moment, which opposes the spin and is usually as large or larger. The real moments on protactinium, and their order, may be quite different, or they may vanish.", "Protactinium has no stable isotope, so this crystal is radioactive.", "Its gap is called direct or indirect in the zone of the magnetic cell, which is twice as large as the crystal's primitive cell and folds its bands. r²SCAN puts the filled 5f levels of protactinium too high and the empty ones too low, so the real gap may be much wider than r²SCAN's.", "Its band edges weren't searched for again with spin–orbit coupling, so its gap with that may be too wide. Its two gaps alone don't show whether spin–orbit coupling has inverted the bands.", "r²SCAN+rVV10 can choose the wrong magnetic order, or give one to a crystal that really has none."], "values": {"formation_energy_eV_per_atom": -1.006, "energy_above_hull_meV_per_atom": 90, "cohesive_energy_eV_per_atom": 4.81, "band_gap_eV": 0.4, "gap_is_direct": true, "least_direct_gap_eV": 0.4, "density_g_per_cm3": 6.28, "volume_Å3_per_atom": 28.58, "magnetic_order": "antiferromagnetic", "kind_of_order_is_decided_in_this_method": true, "net_moment_μB_per_formula_unit": 0.0, "formation_energy_with_spin_orbit_eV_per_atom": -1.009, "band_gap_with_spin_orbit_eV": 0.33, "dimensions_of_bonding": 2, "is_polar": true, "nearest_neighbours_Å": {"Ge–Se": 2.5, "Pa–Se": 2.87}, "neighbours": {"Pa": "7 Se at 2.87 to 2.93 Å", "Ge": "3 Se (1 at 2.50 and 2 at 2.54 Å) [GeSe₃ trigonal pyramid]", "Se1": "2 Ge at 2.54 Å (95° apart) and 1 Pa at 2.89 Å", "Se2": "4 Pa (2 at 2.88 and 2 at 2.93 Å)", "Se3": "1 Ge at 2.50 Å and 2 Pa at 2.87 Å"}, "shortest_distances_of_other_pairs_Å": {"Pa–Pa": 3.74, "Ge–Ge": 3.74, "Pa–Ge": 3.84}, "lowest_mixture_of_other_formulas": [{"formula": "Pa2Se5", "space_group": "C2/c", "share_of_atoms": 0.7, "formation_energy_eV_per_atom": -1.496, "structure_is_from": "Alexandria"}, {"formula": "GeSe", "space_group": "R-3m", "share_of_atoms": 0.2, "formation_energy_eV_per_atom": -0.242, "structure_is_from": "Alexandria"}, {"formula": "Ge", "share_of_atoms": 0.1}], "energy_above_that_mixture_meV_per_atom": 90}, "structure": {"cell": {"a": 3.738, "b": 11.161, "c": 6.851}, "sites": [["Pa", "2a", 0, 0.1216, 0], ["Ge", "2b", 0.5, 0.3746, 0.2644], ["Se", "2a", 0, 0.2368, 0.3774], ["Se", "2b", 0.5, 0.0274, 0.7077], ["Se", "2b", 0.5, 0.3098, 0.9149]], "relaxed_in": "r²SCAN+rVV10", "before_relaxation": {"source": "a calculated one from the Alexandria database", "space_group": "Pmc2_1", "cell": {"a": 3.872, "b": 10.562, "c": 7.422}, "sites": [["Pa", "2a", 0, 0.096, 0], ["Ge", "2b", 0.5, 0.3547, 0.285], ["Se", "2a", 0, 0.2049, 0.3682], ["Se", "2b", 0.5, 0.0423, 0.7067], ["Se", "2b", 0.5, 0.3004, 0.9554]]}}, "notes_on_the_results": {"notes": ["Through its 7 Se, Pa shares faces with 2 Pa, edges with 2 Pa and 2 Ge, and corners with 4 Pa. Through its 3 Se, Ge shares edges with 2 Pa, and corners with 2 Ge (Ge–Se–Ge 95°).", "The strongest bonds, judged by their lengths, form layers, and the shortest contact between those is Ge–Se at 3.67 Å.", "The formation energy is relative to tetragonal Pa, diamond Ge and trigonal Se.", "The GeSe in the mixture lies 29 meV per atom below a measured form, which is in space group Pnma (COD 1528768)."]}, "run_times": {"relaxation_and_ground_state": ["The learned potential PET-MAD, first guess at the structure, which DFT may not use (10 atoms): 14 s on 4 vCPUs (Intel Xeon).", "r²SCAN+rVV10 single point, 2 runs (10 atoms): 19 s (162 k-points, light settings) and 25 s (36 k-points, spin-polarised) on 4 vCPUs (Intel Xeon).", "r²SCAN+rVV10 single point, 24 runs (spin-polarised, light settings): from 10 s (10 atoms, 144 k-points) to 55 s (40 atoms, 48 k-points) on 16 vCPUs, summing to 9.6 min.", "r²SCAN+rVV10 relaxation, 6 runs (spin-polarised): from 19 s (10 atoms, 72 k-points, 2 steps) to 1.8 min (20 atoms, 168 k-points, 6 steps) on 16 vCPUs (Intel Xeon), summing to 5.7 min.", "r²SCAN+rVV10 single point with band energies, 5 runs (20 atoms, spin-polarised): from 28 s (24 k-points, bands at 13 k-points) to 94 s (168 k-points, bands at 54 k-points) on 16 vCPUs, summing to 5.2 min.", "r²SCAN+rVV10+SOC single point with band energies (20 atoms, 24 k-points, bands at 13 k-points): 70 s on 16 vCPUs (Intel Xeon).", "Together these used 5.8 vCPU-hours."]}}